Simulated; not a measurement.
{"formula": "HgCr2S4", "space_group": "Fd-3m", "property": "the band gap in LAK, TASK, mTASK or HLE17, semilocal stand-ins for a hybrid", "method": {"name": "a meta-GGA made for gaps, starting from the crystal as relaxed in r²SCAN", "program": "VASP 6.6.1", "settings": {"functional": "mTASK"}, "run_in": "mTASK", "in_general": "Each meta-GGA is self-consistent on the ground state's structure and magnetic order, without spin–orbit coupling. In our tests against measured gaps, mean errors for s–p semiconductors and wide-gap insulators were: TASK +0.1 and −0.5 eV, mTASK +0.4 and +0.5, LAK −0.2 and −2.4, HLE17 −0.3 and −1.7, and r²SCAN −0.6 and −2.5. All were low for oxides with empty d shells, and TASK averaged −0.7 in oxides and fluorides. VASP gives the levels, and our own scripts find the band edges. Any check in GPAW calls Libxc through a wrapper of our own for LAK and HLE17, and makes some of its PAW files afresh."}, "structure": {"origin_choice": 2, "cell": {"a": 10.295}, "sites": [["Hg", "8a", 0.125, 0.125, 0.125], ["Cr", "16d", 0.5, 0.5, 0.5], ["S", "32e", 0.2658, 0.2658, 0.2658]], "relaxed_in": "r²SCAN", "starting_structure": "a calculated one from the Materials Project"}, "values": {"band_gap_in_mTASK_in_eV": 0.85, "excess_of_the_least_direct_gap_over_the_band_gap_in_mTASK_in_eV": 0.32}, "notes_on_the_results": {"notes": ["Band gap in mTASK, by VASP, on the structure and in the magnetic order that r²SCAN gave: 0.85 eV, from the top of the valence bands at Γ in the majority spin to the bottom of the conduction bands at Γ in the other. The least direct gap within one spin is 1.17 eV, at Γ.", "Band gap in r²SCAN itself, by our DFT code in the ground state: 0.42 eV, from the top of the valence bands at a point near k = (0.22, 0.22, 0) in the majority spin to the bottom of the conduction bands at Γ in the other. Here k is in the reciprocal axes of the conventional cell.", "Moments within atomic spheres in mTASK: Cr 3.06 μB (r²SCAN has 2.80), S 0.20 μB (r²SCAN has 0.07)."]}, "run_times": {"this_calculation": ["VASP, mTASK ground state and band-edge search, including its r²SCAN start (14 atoms, 4×4×4 k-mesh, spin-polarised): 15 min on 16 vCPUs (AMD EPYC)."]}}